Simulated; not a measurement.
{"material": "amorphous Sc₀.₇Ta₀.₃O₁.₈ on GaN", "family": "amorphous insulators on GaN and silicon carbide", "design": {"channel": "GaN", "host": "Sc", "guest": "Ta", "share": 0.3, "nitrogen": 0}, "what": "one cell of amorphous Sc₀.₇Ta₀.₃O₁.₈", "formula": "Sc25Ta11O65", "method": "Quenched from the melt with the learned potential PET-MAD, which also gave the vibrations, and relaxed with its cell in r²SCAN (our DFT code). The gap with vibrations is from one snapshot, so its difference from the gap at rest is noisy. A gap is at Γ. It passes over one filled level for every 20 anions, and up to as many empty ones that are spread over fewer than ten atoms. Our DFT code is version 0.2.0, and VASP is version 6.6.1, in our patched build r10. PET-MAD gives forces in two ways, as the gradient of its energy and by a quicker direct prediction, which needn't agree with it. This cell was quenched with the gradient, and the glasses in the method's own check against measurements with the direct forces. The optical permittivity is from r²SCAN in VASP.", "check_against_measurements": {"summary": "Barriers for holes were compared with 18 photoemission values from three groups, mostly of simple oxides on GaN. A change of insulator within one group's values was 0.63 eV off, against 1.03 eV for predicting no change, but among the metal oxides alone it was hardly better than predicting no change. Barriers for electrons failed the same check (1.6 eV off, no better than no change), and oxynitrides, the interface's own dipole and the other properties are unchecked.", "properties": {"barrier for holes": {"bar": "missed, with an error in a change of 0.63 eV, where 0.5 was allowed and predicting no change gives 1.03", "least_change_taken_as_resolved": "0.65 eV"}}, "failed": {"barrier for electrons": "an error in a change of 1.63 eV, against a bar of 0.50 and 1.60 for predicting no change"}}, "known_limit": "Against 12 measured cases on GaN and SiC, ten of this method's conduction edges were within about 0.8 eV, as often high as low. MgO's was about 3 eV too low, and that of an oxide of Al and Ti 1.5 eV too high. So a change in the barrier for electrons between insulators was no better than predicting none.", "caveats": ["By our own rule, a cell is partly crystallised if its cations' strongest Bragg peak is over half a perfect crystal's. Glassy ones have 0.15 to 0.4 of it, and some lie between.", "The hybrid's gaps of these glasses can miss those of real films by about 2 eV either way. Silica's is 9.9 eV against a measured 8.9 (Afanas'ev and Stesmans, 2000), and MgO's barriers on GaN are 2.3 eV for holes and 0.1 for electrons, against a measured 1.2 and 2.8 (Supardan and colleagues, 2019)."], "quench_ps": 14.1, "partly_crystallised": false, "density_g_cm3": 5.037, "optical_permittivity_zz": 3.981, "gap_ev": {"r2scan": 4.107, "hse06": 5.217, "dielectric_dependent_pbe0": 6.0, "dielectric_dependent_pbe0_with_vibrations": 5.72}, "cations": {"Sc": {"anions_around": 5.8, "median_bond_angstrom": 2.105}, "Ta": {"anions_around": 5.727, "median_bond_angstrom": 1.974}}, "largest_force_left_ev_angstrom": 0.039, "structure_from_learned_potential": {"lattice_angstrom": [[11.118, 0.0, 0.0], [0.0, 11.118, 0.0], [0.0, 0.0, 11.118]], "sites_fractional": [["O", 0.9565, 0.8952, 0.9224], ["Sc", 0.8609, 0.6367, 0.5912], ["Sc", 0.369, 0.6985, 0.3516], ["Sc", 0.5002, 0.9421, 0.2831], ["O", 0.5928, 0.9081, 0.1281], ["O", 0.8829, 0.3456, 0.0914], ["O", 0.9758, 0.9606, 0.4955], ["Sc", 0.0684, 0.12, 0.4326], ["Sc", 0.772, 0.9251, 0.1299], ["Ta", 0.0885, 0.0104, 0.9071], ["O", 0.0665, 0.3302, 0.6626], ["O", 0.1846, 0.9579, 0.4076], ["Sc", 0.8411, 0.2013, 0.9357], ["Ta", 0.2746, 0.2175, 0.2343], ["O", 0.4071, 0.1828, 0.9898], ["O", 0.9352, 0.3732, 0.8598], ["O", 0.4968, 0.0404, 0.45], ["O", 0.5373, 0.6455, 0.1311], ["Sc", 0.7385, 0.7865, 0.3643], ["O", 0.5335, 0.1305, 0.7199], ["Sc", 0.3798, 0.149, 0.8199], ["Sc", 0.2099, 0.9463, 0.2179], ["O", 0.7237, 0.6498, 0.4823], ["O", 0.4476, 0.8451, 0.8917], ["O", 0.9032, 0.1605, 0.5459], ["Ta", 0.9083, 0.4872, 0.9842], ["O", 0.0451, 0.6073, 0.6113], ["Ta", 0.5811, 0.2959, 0.6626], ["O", 0.8434, 0.1222, 0.771], ["Sc", 0.6562, 0.5143, 0.8068], ["O", 0.1285, 0.1215, 0.252], ["O", 0.1512, 0.8106, 0.601], ["Ta", 0.8582, 0.7666, 0.853], ["O", 0.8149, 0.749, 0.2033], ["O", 0.5086, 0.362, 0.846], ["O", 0.5731, 0.4769, 0.641], ["O", 0.7223, 0.3377, 0.7582], ["Sc", 0.4967, 0.2139, 0.4126], ["O", 0.2407, 0.0364, 0.8224], ["O", 0.3616, 0.0733, 0.219], ["O", 0.4333, 0.2962, 0.5724], ["O", 0.8684, 0.2197, 0.3046], ["Sc", 0.5502, 0.9713, 0.6042], ["O", 0.1911, 0.1299, 0.5668], ["O", 0.2887, 0.2992, 0.7672], ["O", 0.5073, 0.6198, 0.8406], ["Sc", 0.2065, 0.4939, 0.0899], ["O", 0.8184, 0.0915, 0.0751], ["O", 0.1866, 0.4649, 0.9126], ["Sc", 0.7607, 0.1164, 0.4117], ["O", 0.3849, 0.6831, 0.548], ["O", 0.1658, 0.9585, 0.0431], ["Ta", 0.4343, 0.7617, 0.7486], ["O", 0.0398, 0.1698, 0.9295], ["O", 0.659, 0.2413, 0.5252], ["O", 0.5493, 0.7901, 0.3807], ["O", 0.7491, 0.5213, 0.9696], ["O", 0.0765, 0.8108, 0.2578], ["O", 0.0247, 0.5448, 0.1087], ["Sc", 0.3596, 0.4831, 0.8429], ["O", 0.6267, 0.1791, 0.2933], ["O", 0.1921, 0.6846, 0.4193], ["O", 0.7299, 0.9919, 0.5688], ["O", 0.6111, 0.399, 0.1465], ["O", 0.7305, 0.8094, 0.9543], ["Sc", 0.5601, 0.7767, 0.0127], ["Sc", 0.7414, 0.2434, 0.1726], ["Sc", 0.5598, 0.6204, 0.5249], ["Ta", 0.2141, 0.6402, 0.5948], ["O", 0.0856, 0.301, 0.4148], ["Sc", 0.2479, 0.2971, 0.5696], ["Ta", 0.0787, 0.826, 0.4339], ["O", 0.7757, 0.6373, 0.7544], ["Sc", 0.2106, 0.9758, 0.6446], ["O", 0.2274, 0.4778, 0.5474], ["Sc", 0.9645, 0.6616, 0.248], ["O", 0.1643, 0.3367, 0.1561], ["O", 0.6624, 0.2377, 0.9931], ["Sc", 0.1176, 0.3194, 0.8316], ["O", 0.4993, 0.5416, 0.3627], ["O", 0.8726, 0.8342, 0.694], ["Sc", 0.9983, 0.3416, 0.2534], ["O", 0.314, 0.5689, 0.2171], ["O", 0.3821, 0.9132, 0.6689], ["O", 0.3146, 0.2538, 0.3895], ["O", 0.3531, 0.8398, 0.2494], ["O", 0.2902, 0.6466, 0.7556], ["O", 0.9568, 0.6426, 0.9083], ["Ta", 0.4802, 0.5067, 0.1979], ["O", 0.5751, 0.7829, 0.6586], ["O", 0.4019, 0.4654, 0.0197], ["O", 0.9753, 0.5001, 0.3365], ["Sc", 0.8814, 0.3043, 0.6672], ["Ta", 0.5116, 0.3107, 0.0169], ["Sc", 0.0359, 0.4511, 0.5035], ["O", 0.0444, 0.9946, 0.7289], ["O", 0.7513, 0.9613, 0.311], ["O", 0.4131, 0.3199, 0.185], ["O", 0.8694, 0.4525, 0.5739], ["O", 0.9259, 0.7379, 0.4264], ["Ta", 0.8863, 0.0103, 0.646]]}, "structure_after_r2scan": {"lattice_angstrom": [[11.158, -0.113, -0.045], [-0.113, 11.0, -0.187], [-0.045, -0.187, 11.164]], "sites_fractional": [["O", 0.9587, 0.8999, 0.9175], ["Sc", 0.8584, 0.635, 0.5872], ["Sc", 0.3687, 0.7, 0.3545], ["Sc", 0.4962, 0.9572, 0.2747], ["O", 0.5921, 0.9096, 0.1255], ["O", 0.8774, 0.3431, 0.084], ["O", 0.9844, 0.9597, 0.4981], ["Sc", 0.0705, 0.1207, 0.4341], ["Sc", 0.7719, 0.9253, 0.1313], ["Ta", 0.0928, 0.0129, 0.9043], ["O", 0.0587, 0.3328, 0.6568], ["O", 0.1904, 0.9594, 0.4089], ["Sc", 0.8387, 0.2003, 0.9375], ["Ta", 0.2692, 0.2207, 0.2379], ["O", 0.4122, 0.1668, 0.9737], ["O", 0.9341, 0.3713, 0.856], ["O", 0.4823, 0.0442, 0.4458], ["O", 0.5397, 0.6486, 0.134], ["Sc", 0.7501, 0.8035, 0.3767], ["O", 0.5387, 0.1295, 0.741], ["Sc", 0.4247, 0.0376, 0.8449], ["Sc", 0.2102, 0.9439, 0.2154], ["O", 0.7213, 0.6548, 0.4791], ["O", 0.4598, 0.8631, 0.888], ["O", 0.9006, 0.158, 0.5423], ["Ta", 0.9099, 0.4875, 0.9819], ["O", 0.0451, 0.6105, 0.6097], ["Ta", 0.574, 0.2833, 0.6795], ["O", 0.8392, 0.1197, 0.7658], ["Sc", 0.6531, 0.5165, 0.8105], ["O", 0.128, 0.1135, 0.2532], ["O", 0.1602, 0.8154, 0.6021], ["Ta", 0.8597, 0.7645, 0.8533], ["O", 0.8114, 0.7532, 0.2126], ["O", 0.5087, 0.3734, 0.8495], ["O", 0.5704, 0.4799, 0.6484], ["O", 0.7204, 0.344, 0.7609], ["Sc", 0.4969, 0.2172, 0.4205], ["O", 0.2461, 0.032, 0.8213], ["O", 0.3564, 0.0743, 0.215], ["O", 0.4349, 0.2923, 0.5806], ["O", 0.8548, 0.2332, 0.3018], ["Sc", 0.5535, 0.9274, 0.5546], ["O", 0.1907, 0.138, 0.5683], ["O", 0.2806, 0.3408, 0.7561], ["O", 0.5096, 0.638, 0.8551], ["Sc", 0.2022, 0.4939, 0.0962], ["O", 0.8122, 0.0925, 0.0724], ["O", 0.1773, 0.4695, 0.9216], ["Sc", 0.7593, 0.1263, 0.4112], ["O", 0.3896, 0.6875, 0.5572], ["O", 0.1681, 0.9594, 0.0402], ["Ta", 0.4407, 0.7568, 0.743], ["O", 0.0429, 0.1718, 0.9288], ["O", 0.6553, 0.233, 0.5373], ["O", 0.5552, 0.8198, 0.4005], ["O", 0.7528, 0.525, 0.9715], ["O", 0.0786, 0.8052, 0.2596], ["O", 0.0205, 0.5432, 0.1138], ["Sc", 0.3488, 0.4847, 0.8469], ["O", 0.6184, 0.1746, 0.2936], ["O", 0.1974, 0.686, 0.4218], ["O", 0.7341, 0.9709, 0.5503], ["O", 0.6051, 0.396, 0.1486], ["O", 0.7342, 0.8059, 0.9572], ["Sc", 0.5631, 0.7702, 0.0083], ["Sc", 0.7291, 0.2449, 0.1704], ["Sc", 0.5623, 0.6066, 0.5274], ["Ta", 0.2124, 0.6413, 0.5958], ["O", 0.0821, 0.299, 0.4042], ["Sc", 0.2541, 0.306, 0.5758], ["Ta", 0.0854, 0.8262, 0.4344], ["O", 0.7788, 0.6338, 0.7527], ["Sc", 0.2163, 0.9856, 0.6436], ["O", 0.2245, 0.4813, 0.5357], ["Sc", 0.9564, 0.6597, 0.2521], ["O", 0.1591, 0.3353, 0.1607], ["O", 0.6563, 0.236, 0.9897], ["Sc", 0.1171, 0.3216, 0.8247], ["O", 0.4961, 0.5477, 0.3604], ["O", 0.8723, 0.8339, 0.6951], ["Sc", 0.9905, 0.3443, 0.2484], ["O", 0.3142, 0.5728, 0.2204], ["O", 0.3978, 0.9182, 0.6755], ["O", 0.319, 0.2637, 0.3901], ["O", 0.3565, 0.8392, 0.2514], ["O", 0.2932, 0.6471, 0.7557], ["O", 0.9599, 0.6449, 0.9103], ["Ta", 0.4784, 0.5079, 0.1922], ["O", 0.5814, 0.7659, 0.6578], ["O", 0.3976, 0.4664, 0.023], ["O", 0.9704, 0.5007, 0.3398], ["Sc", 0.8738, 0.3058, 0.6665], ["Ta", 0.5033, 0.304, 0.009], ["Sc", 0.0326, 0.4453, 0.5031], ["O", 0.0461, 0.0029, 0.7252], ["O", 0.7613, 0.9722, 0.3066], ["O", 0.4044, 0.3138, 0.1718], ["O", 0.8649, 0.4509, 0.5699], ["O", 0.9285, 0.7399, 0.4289], ["Ta", 0.8866, 0.0067, 0.6426]]}, "run_times": ["r²SCAN and HSE06 on the channel's crystal in our DFT code (4 atoms): 11 s on 16 vCPUs (Intel Xeon).", "melt and quench of the insulator on the channel with PET-MAD, 10 runs (289 atoms): 816 to 2,379 s each on 16 vCPUs (AMD EPYC, Intel Xeon).", "r²SCAN relaxation of the stack in our DFT code, 10 runs (379 atoms): 328 to 994 s each on 16 vCPUs (AMD EPYC, Intel Xeon).", "melt, quench and vibrations of the glass with PET-MAD, on its energy's gradient, 6 runs (101 atoms): 2,074 to 4,147 s each on 4 vCPUs (AMD EPYC, Intel Xeon).", "r²SCAN relaxation of the glass in our DFT code, 6 runs (101 atoms): 94 to 282 s each on 16 vCPUs (AMD EPYC, Intel Xeon).", "levels of the glass in our DFT code, once with HSE06 and twice with dielectric-dependent PBE0, 6 runs (101 atoms): 212 to 426 s each on 16 vCPUs (AMD EPYC, Intel Xeon)."]}